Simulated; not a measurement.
{"formula": "Ca2SiN2", "space_group": "Cmce", "property": "relaxed structure and formation energy", "method": {"name": "r²SCAN", "program": "dft", "known_error": "On compounds other than oxides and halides in our tests, it missed measured formation enthalpies by 0.06 eV per atom and volumes by 1.6% on average. Its competing phases and elements may have used any of our builds. Put on one zero, their energies agreed within 0.13 meV per atom in nine of ten, but about one magnetic run in fifty ended in another state."}, "notes": ["The hull is built from a list of measured and predicted phases of these elements, in the same method. Most of those were relaxed by a learned potential and then loosely by DFT, which in a few left the potential's cell as it was.", "A label such as Ca1 counts that element's sites, in the structure's order.", "The formation energy is relative to fcc Ca, diamond Si and N₂ molecules.", "Our list of phases has no other structure of this formula, so none was compared."], "caution": "Some of these results are doubtful; see the notes after them.", "values": {"formation_energy_eV_per_atom": -1.185, "energy_above_hull_meV_per_atom": 64, "cohesive_energy_eV_per_atom": 4.87, "band_gap_eV": 0.0, "states_at_fermi_level_per_eV_per_atom": 0.04, "unenhanced_sommerfeld_coefficient_mJ_per_K2_per_mol_of_atoms": 0.1, "density_g_per_cm3": 2.99, "volume_Å3_per_atom": 15.13, "magnetic_order": "none", "dimensions_of_bonding": 3, "is_polar": false, "nearest_neighbours_Å": {"Si–N": 1.72, "Ca–N": 2.39}, "neighbours": {"Ca1": "5 N at 2.39 to 2.60 Å [CaN₅ square pyramid]", "Ca2": "5 N at 2.41 to 2.58 Å [distorted CaN₅ square pyramid]", "Si": "2 N at 1.72 and 1.74 Å (117° apart)", "N1": "1 Si at 1.74 Å and 5 Ca at 2.41 to 2.53 Å", "N2": "1 Si at 1.72 Å and 5 Ca at 2.39 to 2.60 Å"}, "shortest_distances_of_other_pairs_Å": {"Ca–Si": 2.86, "Si–Si": 2.97, "Ca–Ca": 3.34}, "lowest_mixture_of_other_formulas": [{"formula": "Ca5Si2N6", "space_group": "C2/c", "share_of_atoms": 0.867, "formation_energy_eV_per_atom": -1.348, "structure_is_from": "the Materials Project"}, {"formula": "CaSi", "space_group": "Cmcm", "share_of_atoms": 0.133, "formation_energy_eV_per_atom": -0.609, "structure_is_from": "the Materials Project"}], "energy_above_that_mixture_meV_per_atom": 64}, "structure": {"cell": {"a": 4.98, "b": 10.715, "c": 11.341}, "sites": [["Ca", "8f", 0, 0.0496, 0.1399], ["Ca", "8f", 0, 0.1417, 0.562], ["Si", "8f", 0, 0.2355, 0.321], ["N", "8f", 0, 0.0783, 0.3579], ["N", "8f", 0, 0.1591, 0.9348]], "relaxed_in": "r²SCAN", "before_relaxation": {"source": "a guess, made by putting other elements into a known structure and scaling its cell", "space_group": "Cmce", "cell": {"a": 4.942, "b": 10.865, "c": 11.686}, "sites": [["Ca", "8f", 0, 0.0393, 0.1376], ["Ca", "8f", 0, 0.1384, 0.5458], ["Si", "8f", 0, 0.2429, 0.3144], ["N", "8f", 0, 0.0617, 0.3594], ["N", "8f", 0, 0.1512, 0.9547]]}}, "notes_on_the_results": {"notes": ["DFT reaches this structure both by itself and after a learned potential has taken the relaxation's first steps. No distortion of lower symmetry was looked for, except any that an order of spins or orbitals brings, so the crystal may be unstable against one.", "The states at the Fermi level are averaged over about 0.1 eV. Its bands overlap so little that this average may be what gives it most of them, so they and the Sommerfeld coefficient are only rough.", "Through its 5 N, each Ca shares edges with 7 Ca, and corners with 6 Ca (Ca–N–Ca 83 to 171°). That count leaves out Si.", "No moments survive from a start with parallel spins.", "It has no gap, as the valence and conduction bands overlap, by at least 0.04 eV.", "Its bands, in r²SCAN, touch or overlap only slightly, and that functional can close a real gap."]}, "run_times": {"relaxation_and_ground_state": ["The learned potential PET-MAD, first guess at the structure, which DFT may not use (20 atoms): 12 s on 4 vCPUs (AMD EPYC).", "r²SCAN single point, 3 runs (20 atoms): from 23 s (147 k-points, light settings) to 29 s (30 k-points, spin-polarised) on 4 vCPUs (AMD EPYC), summing to 79 s.", "r²SCAN single point, 2 runs (20 atoms): 12 s (147 k-points, spin-polarised, light settings) and 25 s (320 k-points) on 16 vCPUs (AMD EPYC).", "r²SCAN relaxation, 2 runs (20 atoms, 6 steps): 14 s (144 k-points) and 15 s (48 k-points) on 16 vCPUs (AMD EPYC).", "r²SCAN single point with band energies, 4 runs (20 atoms, 180 k-points): from 10 s (bands at 26 k-points) to 33 s (bands at 488 k-points) on 16 vCPUs (AMD EPYC), summing to 76 s.", "Together these used 44 vCPU-minutes."]}}